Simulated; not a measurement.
{"formula": "BiCO3", "space_group": "R-3m", "property": "electronic permittivity and Born charges", "method": {"name": "HSE06 perturbation theory, with the ions held, on the structure from r²SCAN+rVV10", "program": "dft", "known_error": "In our tests of HSE06 on 19 crystals without moments, the electronic permittivity was typically 2% from the measured one, and at worst 35% too low."}, "notes": ["The indices and the reflectance, at normal incidence, hold well below the gap and above the vibrations, and the polarisability is by Clausius and Mossotti's relation. A single permittivity is a mean over directions, and the single index and the reflectance follow from the mean electronic permittivity. The principal indices are listed lowest first, and the birefringence is their spread.", "Tensors have x along a and y in the plane of a and b, and a Born tensor is that of the atom at its site's listed position, with a row for each direction of the field.", "The structure's stability wasn't tested in HSE06.", "The values leave out spin–orbit coupling.", "The remaining notes are on the crystal's structure and ground state.", "Without spin–orbit coupling, a wide gap in r²SCAN+rVV10 of an oxide of Bi is typically within about 10% of the measured edge of absorption.", "With spin–orbit coupling a gap in r²SCAN+rVV10 is usually too narrow, so it needn't be nearer the real one than the gap without."], "caution": "Some of these results are doubtful; see the notes after them.", "values": {"electronic_permittivity": 4.99, "refractive_index": 2.23, "principal_refractive_indices": [2.194, 2.194, 2.315], "birefringence": 0.121, "reflectance_below_the_gap": 0.146, "electronic_polarisability_Å3_per_formula_unit": 9.06, "electronic_permittivity_tensor": [[4.81, 0, 0], [0, 4.81, 0], [0, 0, 5.36]], "born_charges_e": [{"site": "Bi", "mean": 3.86, "tensor": [[4.8, 0, 0], [0, 4.8, 0], [0, 0, 1.98]]}, {"site": "C", "mean": 1.8, "tensor": [[2.59, 0, 0], [0, 2.59, 0], [0, 0, 0.22]]}, {"site": "O", "mean": -1.89, "tensor": [[-2.3, -0.29, -0.05], [-0.29, -2.63, 0.03], [-0.08, 0.04, -0.73]]}]}, "structure": {"cell": {"a": 5.049, "c": 18.066}, "sites": [["Bi", "6c", 0, 0, 0.0857], ["C", "6c", 0, 0, 0.4153], ["O", "18h", 0.1467, 0.8533, 0.4157]], "relaxed_in": "r²SCAN+rVV10", "starting_structure": "a calculated one from the Alexandria database"}, "ground_state": {"method": "r²SCAN+rVV10", "program": "dft", "energy_above_hull_meV_per_atom": 63, "magnetic_order": "none"}, "notes_on_the_results": {"notes": ["Those differ slightly, which adds to the error of any difference between the runs, and can by itself fail a check.", "The field's k-mesh was a little too coarse. So HSE06's response is corrected by two thirds of the change that r²SCAN shows from that mesh to a converged one, since HSE06's electronic permittivity changed by about that share in our tests. Uncorrected, the mean electronic permittivity is 4.89.", "The remaining notes are on the crystal's structure and ground state.", "The crystal's relaxation began in space group C2/m with 10 atoms in the primitive cell, and ended within 0.03 Å of the higher symmetry of space group R-3m."]}, "run_times": {"this_property": ["HSE06 single point (10 atoms, 36 k-points): 9 s on 16 vCPUs (Intel Xeon).", "HSE06 DFPT permittivity and Born charges with their ground state (10 atoms, 36 k-points): 4.5 min on 16 vCPUs (Intel Xeon).", "r²SCAN DFPT permittivity and Born charges with their ground state (10 atoms, 36 k-points): 63 s on 4 vCPUs (AMD EPYC).", "r²SCAN DFPT permittivity and Born charges with their ground state (10 atoms, 108 k-points, further k-points of its own for the field's response): 30 s on 16 vCPUs (AMD EPYC).", "Together these used 87 vCPU-minutes."]}}